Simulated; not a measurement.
{"formula": "Ba2CaPt4Bi3", "space_group": "P-4m2", "property": "plasma frequency and Fermi velocity", "method": {"name": "r²SCAN+rVV10", "program": "The DFT code and BoltzTraP2 26.3.1", "known_error": "In our tests on 28 metals, its plasma frequencies missed the measured ones by 13% in the median and were mostly too high, most of all in the magnets Fe and FeSn, at 1.7 and 2.6 times the measured."}, "notes": ["BoltzTraP2 interpolated the bands from 216 irreducible k-points. The sums over the Fermi surface are at 300 K, without spin–orbit coupling. The plasma frequency is Drude's, unscreened. All electrons are taken to have one mean free path λ, which isn't calculated. Correlations that make electrons heavier are left out."], "structure": {"cell": {"a": 4.838, "c": 11.163}, "sites": [["Ba", "2g", 0, 0.5, 0.2679], ["Ca", "1a", 0, 0, 0], ["Pt", "1c", 0.5, 0.5, 0.5], ["Pt", "1d", 0, 0, 0.5], ["Pt", "2g", 0, 0.5, 0.8655], ["Bi", "1b", 0.5, 0.5, 0], ["Bi", "2g", 0, 0.5, 0.6208]], "relaxed_in": "r²SCAN+rVV10", "starting_structure": "a calculated one from the Alexandria database"}, "values": {"plasma_frequency_eV": 3.21, "rms_fermi_velocity_1e5_m_per_s": 4.83, "resistivity_times_mean_free_path_1e-16_ohm_m2": 23.9, "lowest_plasma_frequency_eV": 1.97, "highest_plasma_frequency_eV": 3.67, "resistivity_times_mean_free_path_along_best_axis_1e-16_ohm_m2": 18.2, "resistivity_times_mean_free_path_along_worst_axis_1e-16_ohm_m2": 62.7}, "ground_state": {"method": "r²SCAN+rVV10", "program": "dft", "energy_above_hull_meV_per_atom": 109, "magnetic_order": "none"}, "notes_on_the_results": {"notes": ["The plasma frequency is 3.67 eV in the ab plane and 1.97 along c, with a root mean square of 3.21. On their own k-mesh, these sums have 0.44 states per eV and atom at the Fermi level.", "The resistivity times λ is 18.2 × 10⁻¹⁶ Ω m² in the ab plane and 62.7 along c, with a harmonic mean of 23.9."]}, "run_times": {"this_property": ["r²SCAN+rVV10 single point with band energies, 5 runs (10 atoms, 192 k-points): from 6 s (bands at 40 k-points) to 25 s (bands at 90 k-points) on 16 vCPUs, summing to 86 s.", "BoltzTraP2, band interpolation and Boltzmann transport, 3 runs (10 atoms, 6 bands): from 3 s (40 irreducible k-points) to 3 s (216 irreducible k-points) on 4 vCPUs (Intel Xeon), summing to 9 s.", "Together these used 24 vCPU-minutes."]}}